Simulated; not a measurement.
{"formula": "ZnSe", "space_group": "P6_3mc", "property": "dielectric response", "method": {"name": "r²SCAN perturbation theory, at 0 K", "program": "dft", "known_error": "In our tests against measurements, in r²SCAN, electronic permittivities of main-group and closed-shell compounds were typically 4% too high (65 crystals), and static ones under 20 were 4% off (85, mostly measured at room temperature)."}, "notes": ["The indices and the reflectance, at normal incidence, hold well below the gap and above the vibrations, and the polarisability is by Clausius and Mossotti's relation. A single permittivity is a mean over directions, and the single index and the reflectance follow from the mean electronic permittivity. The principal indices are listed lowest first, and the birefringence is their spread.", "Tensors have x along a and y in the plane of a and b, and a Born tensor is that of the atom at its site's listed position, with a row for each direction of the field. An element's sites are numbered in the structure's order.", "The listed frequencies are harmonic, at Γ and transverse, with each degenerate set given once. Stability away from Γ wasn't calculated.", "The static permittivity is for a cell that keeps its shape, so it leaves out any part from a piezoelectric strain.", "The remaining notes are on the crystal's structure and ground state.", "A crystal with this formula and space group has been made, but this one began from another, predicted structure, and needn't have the same arrangement of atoms.", "The gap in r²SCAN is typically 20 to 30% too narrow, by our tests."], "caution": "Some of these results are doubtful; see the notes after them.", "structure": {"cell": {"a": 4.004, "c": 13.112}, "sites": [["Zn", "2a", 0, 0, 0], ["Zn", "2b", "1/3", "2/3", 0.2498], ["Se", "2a", 0, 0, 0.187], ["Se", "2b", "1/3", "2/3", 0.4374]], "relaxed_in": "r²SCAN", "starting_structure": "a calculated one from the Alexandria database"}, "values": {"static_permittivity": 9.37, "electronic_permittivity": 6.35, "ionic_permittivity": 3.01, "refractive_index": 2.52, "principal_refractive_indices": [2.518, 2.518, 2.526], "birefringence": 0.008, "reflectance_below_the_gap": 0.187, "electronic_polarisability_Å3_per_formula_unit": 6.96, "static_permittivity_tensor": [[9.28, 0, 0], [0, 9.28, 0], [0, 0, 9.53]], "electronic_permittivity_tensor": [[6.34, 0, 0], [0, 6.34, 0], [0, 0, 6.38]], "born_charges_e": [{"site": "Zn1", "mean": 2.04, "tensor": [[2.01, 0, 0], [0, 2.01, 0], [0, 0, 2.08]]}, {"site": "Zn2", "mean": 2.04, "tensor": [[2.03, 0, 0], [0, 2.03, 0], [0, 0, 2.07]]}, {"site": "Se1", "mean": -2.04, "tensor": [[-2.02, 0, 0], [0, -2.02, 0], [0, 0, -2.07]]}, {"site": "Se2", "mean": -2.05, "tensor": [[-2.02, 0, 0], [0, -2.02, 0], [0, 0, -2.09]]}], "infrared_active_frequencies_cm-1": [55, 173, 203, 204, 205, 213], "permittivity_that_each_adds": [0.0, 0.0, 1.03, 0.42, 1.55, 0.02], "other_optical_frequencies_cm-1": [44, 45, 113, 115, 202, 205, 236, 237], "highest_polar_longitudinal_frequency_cm-1": 249}, "measured": ["Measured on ZnSe (F-43m): electronic permittivity 5.9.", "Measured on ZnSe (F-43m): electronic permittivity 6.2.", "Measured on ZnSe (cubic, F-43m): electronic permittivity 5.9.", "Measured on ZnSe (zincblende, F-43m): highest zone-centre phonon 207 cm⁻¹ (Raman scattering).", "Measured on ZnSe (zinc blende, F-43m): highest zone-centre phonon 205 cm⁻¹ (powder, 300 K, Raman scattering).", "Measured on ZnSe (cubic, F-43m): refractive index 2.6 (single crystal, at 633 nm).", "Measured on ZnSe (zincblende, F-43m): refractive index 2.66 (wavelength within 546-633 nm).", "Measured on ZnSe (F-43m): refractive index 2.4 (at 2500 nm).", "Measured on ZnSe (F-43m): static permittivity 9.1 (unclamped).", "Measured on ZnSe (F-43m): static permittivity 9.1 (clamped).", "Measured on ZnSe (zincblende, F-43m): static permittivity 9.2.", "Measured on ZnSe (F-43m): zone-centre LO phonon 253 cm⁻¹ (Raman scattering).", "Measured on ZnSe (phase not stated): zone-centre LO phonon 31.7 meV (90 to 250 K)."], "ground_state": {"method": "r²SCAN", "program": "dft", "energy_above_hull_meV_per_atom": 0, "magnetic_order": "none"}, "notes_on_the_results": {"notes": ["The k-mesh may be coarse for the vibrations. It wasn't refined further, since a small error in their forces would change the static permittivity by under 4%.", "Of the 3.01 that the ions add to the mean permittivity, 1.55 comes from the vibration at 205 cm⁻¹ (kinetic energy 53% Zn and 47% Se), 1.03 from that at 203 cm⁻¹ (54% Zn and 46% Se) and 0.42 from that at 204 cm⁻¹ (50% Se and 50% Zn). The polar vibrations' mean frequency, weighted by what each adds and taken over inverse squares, is 204 cm⁻¹.", "The lowest optical vibration's kinetic energy is 51% Se and 49% Zn, and the highest one's 51% Zn and 49% Se."]}, "run_times": {"this_property": ["r²SCAN DFPT Γ-point phonons, permittivity and Born charges with their ground state (8 atoms, 98 k-points, 300-point k-mesh for the density and further k-points of its own for the field's response): 38 s on 16 vCPUs (AMD EPYC)."]}}